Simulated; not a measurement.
{"formula": "Ni9Sn2Te", "space_group": "P4/mmm", "property": "plasma frequency and Fermi velocity", "method": {"name": "r²SCAN", "program": "The DFT code and BoltzTraP2 26.3.1", "known_error": "In our tests on 28 metals, its plasma frequencies missed the measured ones by 13% in the median and were mostly too high, most of all in the magnets Fe and FeSn, at 1.7 and 2.6 times the measured."}, "notes": ["BoltzTraP2 interpolated the bands from 355 irreducible k-points. The sums over the Fermi surface are at 300 K, without spin–orbit coupling. The plasma frequency is Drude's, unscreened. All electrons are taken to have one mean free path λ, which isn't calculated. Correlations that make electrons heavier are left out."], "caution": "The crystal's structure or ground state is in some doubt; see the notes after the results.", "values": {"plasma_frequency_eV": 2.78, "rms_fermi_velocity_1e5_m_per_s": 2.49, "resistivity_times_mean_free_path_1e-16_ohm_m2": 17.1, "lowest_plasma_frequency_eV": 1.91, "highest_plasma_frequency_eV": 3.12, "resistivity_times_mean_free_path_along_best_axis_1e-16_ohm_m2": 13.4, "resistivity_times_mean_free_path_along_worst_axis_1e-16_ohm_m2": 39.5}, "structure": {"cell": {"a": 3.696, "c": 11.078}, "sites": [["Ni", "1a", 0, 0, 0], ["Ni", "2e", 0, 0.5, 0.5], ["Ni", "2g", 0, 0, 0.3318], ["Ni", "4i", 0, 0.5, 0.1663], ["Sn", "2h", 0.5, 0.5, 0.335], ["Te", "1c", 0.5, 0.5, 0]], "relaxed_in": "r²SCAN", "starting_structure": "a calculated one from the Alexandria database"}, "ground_state": {"method": "r²SCAN", "program": "dft", "energy_above_hull_meV_per_atom": 81, "magnetic_order": "none", "kind_of_order_is_decided_in_this_method": false}, "notes_on_the_results": {"notes": ["The plasma frequency is 3.12 eV in the ab plane and 1.91 along c, with a root mean square of 2.78. On their own k-mesh, these sums have 0.60 states per eV and atom at the Fermi level.", "The resistivity times λ is 13.4 × 10⁻¹⁶ Ω m² in the ab plane and 39.5 along c, with a harmonic mean of 17.1.", "The remaining notes are on the crystal's structure and ground state.", "The magnetic order is undecided, since the lowest states are too close to rank with confidence."]}, "run_times": {"this_property": ["r²SCAN single point with band energies (12 atoms, 288 k-points, bands at 60 k-points): 12 s on 4 vCPUs (AMD EPYC).", "r²SCAN single point with band energies, 4 runs (12 atoms, 288 k-points): from 14 s (bands at 140 k-points) to 39 s (bands at 320 k-points) on 16 vCPUs, summing to 87 s.", "BoltzTraP2, band interpolation and Boltzmann transport, 3 runs (12 atoms, 10 bands): from 6 s (60 irreducible k-points) to 7 s (140 irreducible k-points) on 4 vCPUs (Intel Xeon), summing to 19 s.", "Together these used 25 vCPU-minutes."]}}